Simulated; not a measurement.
{"formula": "YCu4Ag", "space_group": "F-43m", "property": "Bader charges", "method": {"name": "r²SCAN, with Bader's analysis of the density", "program": "our DFT code", "known_error": "In our tests on over 100 crystals, our DFT code's and VASP's mean charges of an element differed by 0.01 e in the median, and by about 0.3 e at most, in perchlorates, where our DFT code's match a calculation with all the electrons."}, "notes": ["A Bader charge is not an oxidation state: in a salt it's usually smaller, and in an alloy it also counts how the atoms share the space.", "Our own script averages the atoms' charges, and gives any maximum of the density on a bond between two like atoms of a non-metal or metalloid to those atoms.", "Electrons between the atoms, as in an electride, count as an atom's unless the density has a maximum there."], "values": {"mean_charges_e": {"Y": 1.68, "Cu": -0.31, "Ag": -0.43}, "mean_basin_volumes_Å3": {"Y": 14.1, "Cu": 13.9, "Ag": 19.2}}, "structure": {"cell": {"a": 7.089}, "sites": [["Y", "4a", 0, 0, 0], ["Cu", "16e", 0.6238, 0.6238, 0.6238], ["Ag", "4c", 0.25, 0.25, 0.25]], "relaxed_in": "r²SCAN", "starting_structure": "a calculated one from the Open Quantum Materials Database"}, "ground_state": {"method": "r²SCAN", "program": "our DFT code", "energy_above_hull_meV_per_atom": 0, "magnetic_order": "none"}, "run_times": {"this_property": ["Our DFT code, r²SCAN single point with Bader charges (6 atoms, 1,024 k-points): 15 s on 4 vCPUs (AMD EPYC)."]}}